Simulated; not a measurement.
{"step": "HI* + O* → OH* + I*", "face": "NiSi₂(111)", "about": "Part of a network of reactions for the thermal atomic layer deposition of NiSi2 on itself. The slab was cut from the crystal at rev-vdW-DF2's lattice (a = 5.437 Å), and is 10.9 Å thick, with its lowest 50% of atoms held and Si outermost. In rev-vdW-DF2 it had the lowest surface energy of 18 endings of 9 low-index faces that aren't polar, each in its smallest cell, at chemical potentials midway between those of the film's equilibria with its two neighbouring solids. In rev-vdW-DF2's tests of this slab with Cl, CO and an adatom, a finer k-mesh than the energies' moved an energy of adsorption by up to 0.02 eV (2.5%), a wider cell (where the site was the same) by 0.009 eV (1.1%), and more held layers by 0.01 eV (1.2%), where the percentages are of those energies' mean size.", "method": "Plane-wave PAW DFT in our DFT code. rev-vdW-DF2 made the structures and vibrations, from starts that learned potentials proposed, and r²SCAN+rVV10, optB88-vdW and RPBE are single points on those structures. optB88-vdW is close kin to rev-vdW-DF2, so their agreement shows little, and RPBE has no dispersion, so it binds large fragments too weakly. A star marks what is adsorbed. Each fragment is alone in its cell on a clean face, where a film that grows is crowded and rough. Energies are electronic, with no zero-point energy unless they say so. The slab is Ni36Si72, with its lowest 54 atoms held, in a cell of 1.15 nm² by 27.5 Å, with a dipole correction. Its k-mesh is 2×2 shifted for structures and 3×3 shifted for energies, which are extrapolated from a Gaussian smearing of 0.2 eV. Each energy had a search for lower electronic states. rev-vdW-DF2's also tested for a magnet, and the other methods have spin only where it found one. Wavenumbers are with the slab held still, so by the reduced mass the stretch of a bond to one of its atoms is too low, by up to about half where that atom is much the lighter. Reactants and products are each at their lowest found, and apart, from runs that aren't among those timed here. Atoms count as bonded within 1.22 times the sum of their covalent radii plus 0.1 Å, and hollows of different stacking aren't told apart.", "search": "The learned potential PET-MAD began 36 scans and 80 guesses with the bonds half made, and refined the lowest, which it also tried at 24 other places. Another learned potential climbed from 32 copies of the lowest tops. DFT tried 1 of the lowest paths, and a lower one may exist. Moves between sites and conformers are taken to be faster than the step. One calculator jumped between all these structures, which is the likely cause of any warning on its trajectory's energy.", "known_errors": ["Against 15 barriers of small molecules on Ru, Rh, Ir and NiAl, derived from measurements (three are those of functionals that match molecular beams, one of them RPBE), the mean absolute error was 0.41 eV (46% of the mean size) in rev-vdW-DF2, 0.50 (55%) in r²SCAN+rVV10, 0.35 (39%) in optB88-vdW and 0.16 (18%) in RPBE. On average rev-vdW-DF2 put the 7 from the gas 0.56 eV (77%) too low, the 5 splittings on the surface 0.29 eV (31%) too low and the 3 recombinations 0.28 eV (22%) too high. In rev-vdW-DF2, 29 differences between them of over 0.2 eV (0.87 on average) were 58% off, and 86% had the right sign. So rev-vdW-DF2 missed our pass mark (0.2 eV and 25%, with differences under 50% off and 85% right in sign). RPBE met it. Trends between faces are barely tested. No measured case had a halogen, a precursor or a large ligand, or was on Mo or a silicide.", "A random 162 steps were searched again on PET-MAD alone, about three times as hard and from another seed. In rev-vdW-DF2 its top was over 0.1 eV lower (about 14% of a typical barrier) in 24, and that much higher in 11. Only 10 of the lower ones were converged saddles that lead to the products, and those were at most 0.5 eV lower.", "As a test of the program alone, VASP made r²SCAN+rVV10 single points on the same structures for 1099 steps of smaller fragments without spin. Its barriers differed from our DFT code's by a mean 0.004 eV (0.6% of their mean size), and by at most 0.03."], "outcome": "On the lowest proposed path DFT couldn't converge this step's saddle, so the barrier is only an estimate, which may be too high or too low. The top is no stationary point: DFT relaxed it with its reacting coordinates held where PET-MAD's path was highest, and with springs on any other bond within the adsorbate that was about to part. ", "reaction_energy_eV": {"rev-vdW-DF2": -2.17, "r²SCAN+rVV10": -2.5, "optB88-vdW": -2.11, "RPBE": -2.07, "range": "0.43 eV, 19% of their mean size (0.39 eV without RPBE)", "signs": "agree"}, "in_rev-vdW-DF2": {"apart": {"HI*": "no bond to the slab", "O*": "O to 1 Si", "I*": "I to 1 Si", "OH*": "O to 1 Si"}, "at_the_top": {"bonds_to_the_slab_Å": {"O3–Si(s)": [1.6], "O3–Ni(s)": [2.16]}, "own_bonds_Å": {"I1–H2": 1.63}, "bader_charge_e": -1.36, "bader_charges_e": {"I1": 0.05, "H2": -0.05, "O3": -1.36}, "work_function_eV": {"clean": 4.74, "with_it": 5.07}, "d_band_centre_of_the_bonded_atoms_when_clean_eV": -2.67, "largest_move_of_a_slab_atom_Å": 0.15, "wavenumbers_cm-1": "156i 15i 10 31 118 168 205 756 2130", "structure_Å": "I1 0.00 0.00 3.49; H2 1.14 -0.07 2.33; O3 1.62 2.66 1.17; Ni(s) 2.56 3.26 -0.68; Si(s) 0.55 2.09 0.13"}}, "run_times": ["a search for a fragment's poses with the learned potential PET-MAD (110 atoms): 210 s on 16 vCPUs (AMD EPYC).", "a search for a step's saddles with the learned potential PET-MAD (111 atoms): 2,641 s on 16 vCPUs (AMD EPYC).", "rev-vdW-DF2 search for a saddle and its ends in our DFT code, with the learned potential PET-MAD choosing the steps, 2 runs (111 atoms): 627 to 654 s each on 16 vCPUs (AMD EPYC, Intel Xeon).", "rev-vdW-DF2 relaxation of a slab in our DFT code (108 atoms): 33 s on 16 vCPUs (AMD EPYC).", "rev-vdW-DF2 single point on a slab in our DFT code, with a search for lower electronic states, 3 runs (108 to 111 atoms): 26 to 305 s each on 16 vCPUs (AMD EPYC).", "r²SCAN+rVV10 single point on a slab in our DFT code, with a search for lower electronic states, 2 runs (108 to 111 atoms): 128 to 488 s each on 16 vCPUs (AMD EPYC, Intel Xeon).", "optB88-vdW single point on a slab in our DFT code, with a search for lower electronic states, 2 runs (108 to 111 atoms): 47 to 56 s each on 16 vCPUs (AMD EPYC).", "RPBE single point on a slab in our DFT code, with a search for lower electronic states, 2 runs (108 to 111 atoms): 45 to 117 s each on 16 vCPUs (AMD EPYC, Intel Xeon).", "searches for saddles and their ends with a learned potential, and not DFT (111 atoms): 21 s on one shared H100.", "rev-vdW-DF2 force constants of an adsorbate by finite differences in our DFT code (111 atoms): 423 s on 16 vCPUs (Intel Xeon)."]}